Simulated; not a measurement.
{"formula": "Sr2Pd3BiSb4", "space_group": "P-4m2", "property": "relaxed structure and formation energy", "method": {"name": "r²SCAN+rVV10", "program": "our DFT code"}, "notes": ["A learned potential took the relaxation's first steps, and DFT finished it. No distortion of lower symmetry was looked for, except any that an order of spins or orbitals brings, so the crystal may be unstable against one.", "The values with spin–orbit coupling rest on a further run, with no atom moved. All the others leave it out. In our tests on six compounds, our DFT code and VASP differed by 0.01 eV per atom on average in the coupling's effect on the formation energy.", "The hull is built from a list of measured and predicted phases of these elements, in the same method. Most of those were relaxed by a learned potential and then loosely by DFT, which in a few left the potential's cell as it was.", "In our tests the cohesive energies of 22 transition metals missed by 0.4 eV per atom on average, and a compound carries its elements' errors in proportion.", "Without spin–orbit coupling, which lowers free atoms of Tl, Pb, Bi and Po, the cohesive energy is too high.", "The states at the Fermi level are averaged over about 0.1 eV.", "A label such as Pd1 counts that element's sites, in the structure's order.", "Our list of phases has no other structure of this formula, so none was compared."], "values": {"formation_energy_eV_per_atom": -0.633, "energy_above_hull_meV_per_atom": 112, "cohesive_energy_eV_per_atom": 3.73, "band_gap_eV": 0.0, "states_at_fermi_level_per_eV_per_atom": 0.4, "unenhanced_sommerfeld_coefficient_mJ_per_K2_per_mol_of_atoms": 0.94, "density_g_per_cm3": 7.73, "volume_Å3_per_atom": 25.56, "magnetic_order": "none", "formation_energy_with_spin_orbit_eV_per_atom": -0.615, "band_gap_with_spin_orbit_eV": 0.0, "states_at_fermi_level_with_spin_orbit_per_eV_per_atom": 0.38, "dimensions_of_bonding": 3, "is_polar": false, "nearest_neighbours_Å": {"Pd–Sb": 2.63, "Bi–Sb": 3.01, "Sr–Sb": 3.51}, "neighbours": {"Sr": "8 Sb (4 at 3.51 and 4 at 3.61 Å), 6 Pd (4 at 3.56 and 2 at 3.94 Å) and 2 Bi at 3.94 Å", "Pd1": "4 Sb at 3.01 Å, 4 Bi at 3.28 Å and 4 Sr at 3.94 Å", "Pd2": "5 Sb (1 at 2.63 and 4 at 2.70 Å) and 4 Sr at 3.56 Å", "Bi": "4 Sb at 3.01 Å, 4 Pd at 3.28 Å and 4 Sr at 3.94 Å", "Sb1 and Sb2": "4 Pd at 2.70 Å, 4 Sb at 3.28 Å and 4 Sr at 3.61 Å [distorted cuboctahedron]", "Sb3": "3 Pd (1 at 2.63 and 2 at 3.01 Å), 2 Bi at 3.01 Å and 4 Sr at 3.51 Å"}, "lowest_mixture_of_other_formulas": [{"formula": "SrPd2Sb2", "space_group": "P4/nmm", "share_of_atoms": 0.714, "formation_energy_eV_per_atom": -0.828, "structure_is_from": "the Materials Project"}, {"formula": "Sr2Sb3", "space_group": "P2_1/c", "share_of_atoms": 0.143, "formation_energy_eV_per_atom": -0.97, "structure_is_from": "the Materials Project"}, {"formula": "Bi", "share_of_atoms": 0.1}, {"formula": "PdSb2", "space_group": "Pa-3", "share_of_atoms": 0.043, "formation_energy_eV_per_atom": -0.353, "structure_is_from": "the Materials Project"}], "energy_above_that_mixture_meV_per_atom": 112}, "structure": {"cell": {"a": 4.638, "c": 11.884}, "sites": [["Sr", "2g", 0, 0.5, 0.2676], ["Pd", "1a", 0, 0, 0], ["Pd", "2g", 0, 0.5, 0.6167], ["Bi", "1b", 0.5, 0.5, 0], ["Sb", "1c", 0.5, 0.5, 0.5], ["Sb", "1d", 0, 0, 0.5], ["Sb", "2g", 0, 0.5, 0.8381]], "relaxed_in": "r²SCAN+rVV10", "before_relaxation": {"source": "a calculated one from the Alexandria database", "space_group": "P-4m2", "cell": {"a": 4.657, "c": 12.171}, "sites": [["Sr", "2g", 0, 0.5, 0.2662], ["Pd", "1a", 0, 0, 0], ["Pd", "2g", 0, 0.5, 0.6205], ["Bi", "1b", 0.5, 0.5, 0], ["Sb", "1c", 0.5, 0.5, 0.5], ["Sb", "1d", 0, 0, 0.5], ["Sb", "2g", 0, 0.5, 0.8389]]}}, "notes_on_the_results": {"notes": ["The formation energy is relative to fcc Sr (ferromagnetic in r²SCAN+rVV10, unlike the real metal; the moments lower that metal by about 8 meV per Sr atom), fcc Pd (ferromagnetic in r²SCAN+rVV10, unlike the real metal; the moments lower that metal by about 10 meV per Pd atom), rhombohedral Bi and rhombohedral Sb.", "No lower state came from starting with parallel spins."], "on_the_method": {"known_error": "On compounds with a large volume per atom in our tests, it missed measured formation enthalpies by 0.06 eV per atom and volumes by 1.7% on average. Its competing phases and elements may have used any of our builds. Put on one zero, their energies agreed within 0.13 meV per atom in nine of ten, but about one magnetic run in fifty ended in another state."}}, "run_times": {"relaxation_and_ground_state": ["The learned potential PET-MAD, first guess at the structure, which DFT may not use (10 atoms): 12 s on 4 vCPUs (AMD EPYC).", "Our DFT code, r²SCAN+rVV10 single point, 5 runs (10 atoms): from 23 s (128 k-points, light settings) to 56 s (384 k-points) on 4 vCPUs (Intel Xeon), summing to 3.1 min.", "Our DFT code, r²SCAN+rVV10 relaxation (10 atoms, 144 k-points, 6 steps): 31 s on 16 vCPUs (Intel Xeon).", "Our DFT code, r²SCAN+rVV10 single point with band energies (10 atoms, 196 k-points, bands at 101 k-points): 22 s on 16 vCPUs (Intel Xeon).", "Our DFT code, r²SCAN+rVV10 single point with density of states (10 atoms, 147 k-points, 1,176-point k-mesh for the density of states): 30 s on 16 vCPUs (Intel Xeon).", "Our DFT code, r²SCAN+rVV10+SOC single point with density of states (10 atoms, 147 k-points, 1,176-point k-mesh for the density of states): 88 s on 16 vCPUs (AMD EPYC).", "Together these used 59 vCPU-minutes."]}}